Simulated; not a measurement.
{"material": "amorphous C₆₉B₁₆Si₁₅ at 2.917 g/cm³", "family": "covalent amorphous films", "design": {"base": "C", "second": "Si", "second_percent": 15, "third": "B", "third_percent": 16, "fourth": null, "fourth_percent": 0, "packing": 100}, "nominal_atomic_percent": {"B": 16.0, "C": 69.0, "Si": 15.0}, "method": "One cell of this glass, which learned potentials quenched from the melt and DFT then relaxed. One cell's values scatter about the glass's. Springs hindered gas molecules from forming while it was hot, and where there is Si they also hinder any O from bonding to C or H. The density is an input. So fast a quench leaves far more dangling bonds than a real film has, and the composition may really crystallise or unmix. VASP then calculated the cells in r²SCAN+rVV10 at one k-point, without spin. A learned potential proposes how the ions follow a strain or a field, and directions in which it slides are pinned. That can leave one cell's modulus a fifth too high. The moduli are Voigt's averages, an upper bound. Neighbours are counted within 0.4 Å of the sum of their covalent radii but not across four-membered rings, and their means are over the atoms other than hydrogen. The mean bond length averages each kind of bond's median, and leaves out bonds to hydrogen. The formation energy is from the elements' crystals and molecules, with no correction. The electrons' responses are plain r²SCAN's. The spectrum is of independent electrons on a finer mesh, with the empty bands raised by HSE06's shift. The index is at 633 nm, from ε∞ in a finite field, with that spectrum's dispersion.", "check_against_measurements": {"summary": "Against measurements on deposited films, at their measured densities, this method's mean error, and its root-mean-square error in a change, were: Young's modulus 15% high and 31% (9 cases, and 4 with no value); index 31% high and 76% (10 cases, and 7 with no value); dielectric constant κ 4% low and 23% (13 cases, and 1 with no value). Over amorphous materials of all sorts, they were 1% high and 2% for 50 bond lengths, and 1% high and 13% for 53 coordination numbers. The index did no better than predicting no change. No formation energy or thermal conductivity was compared.", "properties": {"Young's modulus": {"bar": "missed, with an error in a change of 31%, against a bar of 22% and 143% for predicting no change", "least_change_taken_as_resolved": "37%"}, "dielectric constant κ": {"bar": "missed, with an error in a change of 23%, against a bar of 15% and 40% for predicting no change", "least_change_taken_as_resolved": "27%"}, "mean bond length": {"bar": "missed, with an error in a change of 2.7% among films, against a bar of 2% and 22% for predicting no change", "least_change_taken_as_resolved": "4%"}, "mean coordination number": {"bar": "missed, with an error in a change of 13% (15% among films), against a bar of 10% and 69% for predicting no change", "least_change_taken_as_resolved": "17%"}}, "failed": {"refractive index": "an error in a change of 76%, against a bar of 3.5% and 18% for predicting no change"}}, "atoms_in_the_cell": {"B": 16, "C": 69, "Si": 15}, "density_g_per_cm3": 2.917, "youngs_modulus_gpa": 366.859, "mean_coordination": 3.78, "mean_bond_length_angstrom": 1.662, "formation_energy_ev_per_atom": 0.524, "pressure_gpa": 7.148, "bulk_modulus_gpa": 215.021, "shear_modulus_gpa": 150.891, "hse06_gap_between_levels_at_gamma_ev": 0.556, "failures": ["It gave no response to a field. Its ε∞ was very uneven or far too large, as a level in the gap can make it, and is left out."], "structure_from_the_learned_potential": {"cubic_cell_side_angstrom": 9.322, "positions_angstrom": {"B": [[1.622, 8.849, 2.128], [7.231, 8.295, 2.218], [9.221, 6.26, 2.869], [2.598, 8.124, 4.771], [7.589, 6.777, 3.601], [1.761, 6.288, 7.143], [4.709, 1.519, 2.348], [8.71, 1.078, 2.491], [2.665, 1.87, 1.654], [4.838, 6.215, 8.664], [1.024, 6.953, 0.988], [2.84, 5.542, 8.526], [3.014, 3.436, 1.054], [8.097, 7.859, 0.791], [8.713, 1.035, 9.272], [6.034, 5.882, 1.72]], "C": [[8.267, 0.766, 5.317], [1.481, 5.718, 2.89], [2.377, 0.648, 6.492], [6.872, 7.575, 9.112], [1.244, 8.456, 0.612], [4.766, 5.92, 4.079], [7.95, 5.284, 3.406], [8.142, 0.521, 6.798], [8.054, 1.575, 7.924], [6.981, 0.476, 4.406], [6.133, 1.802, 4.476], [3.508, 2.858, 6.493], [0.751, 3.955, 9.292], [2.656, 8.073, 3.08], [5.505, 8.402, 6.598], [2.24, 5.547, 5.782], [4.543, 5.215, 1.811], [5.669, 0.097, 7.801], [5.233, 5.45, 5.278], [1.651, 8.833, 5.881], [4.761, 1.242, 3.947], [6.346, 7.16, 2.679], [7.37, 0.327, 2.884], [8.422, 2.696, 3.889], [3.95, 7.587, 2.433], [2.052, 5.838, 1.467], [3.719, 0.879, 1.315], [4.52, 2.287, 7.336], [6.301, 6.05, 6.015], [9.248, 3.38, 1.113], [6.813, 0.991, 7.312], [3.525, 6.358, 1.451], [3.138, 3.965, 3.576], [6.871, 3.809, 8.366], [5.06, 7.301, 3.482], [7.925, 5.872, 7.725], [4.532, 3.79, 1.092], [7.007, 2.713, 3.687], [7.451, 7.287, 7.696], [5.968, 8.811, 9.196], [7.026, 4.715, 2.408], [6.21, 6.191, 0.107], [3.675, 7.03, 0.008], [0.746, 0.475, 3.014], [1.707, 1.673, 2.947], [5.358, 2.877, 1.939], [2.603, 6.626, 4.899], [4.125, 4.952, 3.223], [1.258, 7.83, 7.018], [8.913, 6.59, 1.286], [8.599, 1.975, 1.153], [1.156, 4.616, 5.125], [8.882, 2.068, 5.077], [8.87, 7.269, 4.3], [3.175, 0.256, 7.582], [7.211, 5.174, 8.858], [8.125, 3.066, 7.816], [6.452, 3.447, 2.65], [2.493, 2.002, 5.924], [7.483, 5.203, 6.408], [4.396, 0.916, 7.743], [7.169, 3.761, 6.826], [2.188, 6.76, 3.616], [6.348, 7.289, 6.679], [1.659, 4.425, 3.639], [9.176, 8.883, 0.076], [0.279, 3.54, 7.854], [4.23, 5.066, 7.895], [2.115, 4.59, 0.404]], "Si": [[0.58, 3.16, 2.842], [0.326, 5.388, 7.993], [5.053, 3.631, 8.629], [8.215, 4.932, 1.035], [6.704, 1.186, 1.273], [0.274, 8.936, 4.592], [8.922, 8.392, 7.635], [4.428, 8.61, 0.917], [3.125, 2.17, 4.083], [2.409, 8.152, 8.498], [3.819, 4.662, 6.198], [6.124, 2.37, 6.25], [5.325, 8.833, 4.736], [8.767, 5.506, 5.012], [0.881, 2.993, 6.083]]}}, "structure_relaxed_by_dft": {"cubic_cell_side_angstrom": 9.322, "positions_angstrom": {"B": [[1.589, 8.785, 2.108], [7.183, 8.328, 2.189], [9.231, 6.272, 2.89], [2.571, 8.129, 4.724], [7.581, 6.815, 3.598], [1.64, 6.346, 7.015], [4.724, 1.522, 2.35], [8.717, 0.955, 2.403], [2.693, 1.859, 1.593], [4.849, 6.215, 8.655], [1.024, 6.923, 0.998], [2.945, 5.447, 8.661], [3.022, 3.438, 1.086], [8.061, 7.871, 0.822], [8.688, 1.03, 9.255], [6.039, 5.889, 1.709]], "C": [[8.241, 0.798, 5.321], [1.474, 5.723, 2.918], [2.429, 0.609, 6.478], [6.867, 7.576, 9.084], [1.218, 8.45, 0.617], [4.721, 5.936, 4.083], [7.947, 5.341, 3.401], [8.113, 0.54, 6.785], [8.038, 1.58, 7.923], [6.977, 0.514, 4.4], [6.116, 1.819, 4.477], [3.515, 2.828, 6.533], [0.746, 3.91, 9.313], [2.658, 8.069, 3.063], [5.472, 8.415, 6.603], [2.263, 5.572, 5.799], [4.568, 5.191, 1.808], [5.649, 0.109, 7.837], [5.236, 5.44, 5.271], [1.656, 8.838, 5.846], [4.764, 1.233, 3.909], [6.326, 7.177, 2.682], [7.334, 0.371, 2.872], [8.416, 2.79, 3.966], [3.957, 7.579, 2.432], [2.051, 5.831, 1.491], [3.822, 0.935, 1.147], [4.473, 2.304, 7.455], [6.293, 6.048, 5.99], [9.241, 3.369, 1.139], [6.781, 0.994, 7.325], [3.535, 6.338, 1.464], [3.158, 3.93, 3.568], [6.907, 3.817, 8.357], [5.049, 7.292, 3.488], [7.934, 5.867, 7.702], [4.554, 3.78, 1.089], [7.02, 2.732, 3.714], [7.446, 7.279, 7.67], [5.973, 8.772, 9.174], [7.016, 4.731, 2.421], [6.205, 6.196, 0.09], [3.639, 6.957, 0.0], [0.736, 0.44, 2.973], [1.719, 1.638, 2.886], [5.44, 2.829, 1.888], [2.636, 6.649, 4.897], [4.156, 4.935, 3.232], [1.256, 7.831, 6.958], [8.919, 6.599, 1.265], [8.605, 1.957, 1.155], [1.182, 4.621, 5.153], [8.88, 2.091, 5.091], [8.866, 7.282, 4.301], [3.156, 0.237, 7.606], [7.23, 5.183, 8.848], [8.12, 3.066, 7.798], [6.484, 3.454, 2.654], [2.537, 1.969, 5.912], [7.474, 5.194, 6.403], [4.361, 0.946, 7.954], [7.147, 3.762, 6.812], [2.178, 6.771, 3.633], [6.34, 7.304, 6.65], [1.687, 4.434, 3.68], [9.158, 8.887, 0.042], [0.287, 3.523, 7.844], [4.234, 5.077, 7.882], [2.122, 4.579, 0.454]], "Si": [[0.591, 3.161, 2.866], [0.341, 5.376, 8.104], [5.089, 3.638, 8.651], [8.231, 4.945, 1.037], [6.713, 1.319, 1.269], [0.254, 8.961, 4.585], [8.904, 8.409, 7.611], [4.469, 8.603, 0.936], [3.107, 2.14, 4.062], [2.382, 8.167, 8.522], [3.83, 4.63, 6.184], [6.073, 2.365, 6.273], [5.338, 8.83, 4.722], [8.774, 5.491, 5.006], [0.913, 2.988, 6.099]]}}, "run_times": ["melt and quenches on learned NEPs in LAMMPS, and an anneal on PET-MAD-S 1.6, 6 runs (100 atoms): 3,623 to 7,026 s each on 4 vCPUs (AMD EPYC, Intel Xeon).", "r²SCAN+rVV10 relaxation in VASP, 6 runs (100 atoms): 346 to 787 s each on 16 vCPUs (AMD EPYC, Intel Xeon).", "r²SCAN response to a field in VASP, 4 runs (100 atoms): 915 to 1,687 s each on 16 vCPUs (AMD EPYC).", "r²SCAN+rVV10 force constants in VASP (100 atoms): 342 s on 16 vCPUs (AMD EPYC).", "r²SCAN+rVV10 elastic constants in VASP, 6 runs (100 atoms): 578 to 1,092 s each on 16 vCPUs (AMD EPYC).", "HSE06 levels in VASP, 4 runs (100 atoms): 46 to 84 s each on 16 vCPUs (AMD EPYC, Intel Xeon).", "r²SCAN optical spectrum in VASP, 4 runs (100 atoms): 204 to 243 s each on 16 vCPUs (AMD EPYC).", "a step, with no result: 4,346 s on 16 vCPUs (AMD EPYC).", "r²SCAN+rVV10 force constants in VASP, with no result, 2 runs: 226 to 325 s each on 16 vCPUs (AMD EPYC)."]}